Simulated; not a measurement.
{"formula": "Pb2(VO)3(SeO3)5", "space_group": "Pnma", "property": "the gap in a hybrid made for molecules, with unscreened exchange at long range", "method": {"name": "a long-range corrected hybrid, starting from the crystal as relaxed in r²SCAN+U (U = 1 eV on V)", "program": "dft", "settings": {"hybrid": "CAM-B3LYP"}, "run_in": "CAM-B3LYP", "as_run": ["The DFT code calculated the crystal as relaxed in r²SCAN+U, with no atom moved and in its magnetic order, in CAM-B3LYP, which has 19% exact exchange at short range and 65% at long range, with parameters fitted to molecules."], "in_general": "CAM-B3LYP (Yanai et al., 2004) and LC-ωPBE (Vydrov and Scuseria, 2006) lack a crystal's screening. Spin–orbit coupling and zero-point motion are left out. Allowing for those, in our tests CAM-B3LYP's gaps were 1 to 3 eV too wide in semiconductors and main-group oxides, and LC-ωPBE's 4 to 5, reaching 5 and 7 with partly filled d shells. CAM-B3LYP was within about 1 eV in alkali halides and alkaline-earth fluorides. The DFT code gives the levels and the moments. Our own scripts find the band edges, taking levels between the k-mesh's points from a like hybrid of shorter range.", "caveats": ["Spin–orbit coupling, which is left out, may narrow this gap. In our tests on 186 insulators with lead, pooled over methods from PBE and r²SCAN to hybrids and G₀W₀, it took 0.3 eV off the gap in the median, and up to 1.4."]}, "notes": ["The DFT code calculated the crystal as relaxed in r²SCAN+U, with no atom moved and in its magnetic order, in CAM-B3LYP, which has 19% exact exchange at short range and 65% at long range, with parameters fitted to molecules."], "values": {"band_gap_by_CAM-B3LYP_in_eV": 7.28}, "structure": {"cell": {"a": 17.003, "b": 10.741, "c": 9.064}, "sites": [["Pb", "4c", 0.1908, 0.25, 0.1215], ["Pb", "4c", 0.2824, 0.25, 0.6416], ["V", "4c", 0.4776, 0.25, 0.5206], ["V", "8d", 0.1575, 0.5068, 0.4697], ["Se", "4c", 0.0616, 0.25, 0.601], ["Se", "8d", 0.0462, 0.0195, 0.1831], ["Se", "8d", 0.1862, 0.5205, 0.824], ["O", "4c", 0.04, 0.25, 0.7796], ["O", "4c", 0.4292, 0.25, 0.3681], ["O", "8d", 0.0573, 0.1159, 0.0324], ["O", "8d", 0.085, 0.6012, 0.4588], ["O", "8d", 0.0901, 0.6127, 0.1169], ["O", "8d", 0.1211, 0.0855, 0.2825], ["O", "8d", 0.1298, 0.1299, 0.603], ["O", "8d", 0.215, 0.5656, 0.649], ["O", "8d", 0.2423, 0.6227, 0.919], ["O", "8d", 0.2492, 0.6014, 0.3612]], "relaxed_in": "r²SCAN+U (U = 1 eV on V)", "starting_structure": "a measured one from the Crystallography Open Database"}, "notes_on_the_results": {"notes": ["Band gap (CAM-B3LYP): 7.28 eV, direct, at Γ. Spin–orbit coupling, which is left out, may narrow this gap. In our tests on 186 insulators with lead, pooled over methods from PBE and r²SCAN to hybrids and G₀W₀, it took 0.3 eV off the gap in the median, and up to 1.4. r²SCAN+U's own gap is 2.36 eV, and direct.", "Moments in CAM-B3LYP: V1 0.72 (0.72 before), V2 0.71 (0.71 before) μB, with a net moment of 0.00 μB per formula unit."]}, "run_times": {"this_calculation": ["CAM-B3LYP single point (112 atoms, 4 k-points, spin-polarised): 3.8 h on 32 vCPUs (AMD EPYC).", "The DFT code, double-range-separated hybrid single point with band energies (112 atoms, 4 k-points, bands at 1 k-point, spin-polarised): 39 min on 32 vCPUs (AMD EPYC).", "Together these used 144 vCPU-hours."]}}